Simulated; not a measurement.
{"formula": "LaPd4CuSn2", "space_group": "R-3m", "property": "optical response and colour of a metal", "method": {"name": "r²SCAN", "program": "dft", "known_error": "In our tests on 21 metals, its reflectance near 633 nm missed the measured one by 4 percentage points in the median, but by 19 to 28 in copper, TiN and AuAl₂, and in an earlier test by 38 in VN."}, "notes": ["The spectrum is that of independent particles, without local fields or spin–orbit coupling. The free electrons' damping isn't calculated, but taken as 0.1 eV. The transitions between bands are smeared by 0.1 eV, and their lifetimes, which would smooth peaks and dips, are left out.", "A reflectance is a flat surface's at normal incidence, and the colour is that of its mirror reflection in daylight. They and ε are means over polarisations. The film is free-standing and has that mean ε, and the sunlight is AM1.5G. The sphere is far smaller than the wavelength, and a value for a range is a mean over photon energy.", "r²SCAN misplaces the f levels of La, so the transitions from or to them are unreliable.", "The lowest plasmon is taken as the first energy at which ε₁ rises through zero with an ε₂ under 2, or under 5 if that zero is sharp. The strongest peak of energy loss can lie far higher. Over 8 eV ε₁ often grazes zero, so the plasmon can be many eV wide, and another zero could have counted. Its energy hasn't been tested against measurement."], "structure": {"cell": {"a": 4.452, "c": 26.698}, "sites": [["La", "3a", 0, 0, 0], ["Pd", "6c", 0, 0, 0.1353], ["Pd", "6c", 0, 0, 0.4035], ["Cu", "3b", 0, 0, 0.5], ["Sn", "6c", 0, 0, 0.2372]], "relaxed_in": "r²SCAN", "starting_structure": "a calculated one from the Alexandria database"}, "values": {"unscreened_plasma_energy_of_free_electrons_eV": 5.22, "least_unscreened_plasma_energy_over_polarisations_eV": 3.22, "polarisation_of_plasmon_and_onset": "across c", "lowest_plasmon_eV": 11.9, "interband_onset_eV": null, "reflectance_percent": {"450 nm": 42, "550 nm": 50, "633 nm": 56, "650 nm": 58}, "permittivity_at_633_nm": {"ε1": -5.1, "ε2": 10}, "interband_ε2": {"0.5 eV": 50, "0.75 eV": 43, "1 eV": 37, "1.25 eV": 24, "1.5 eV": 12, "2 eV": 9.9, "3 eV": 8.6, "5 eV": 6.3}, "plasmonic_quality_−ε1/ε2_at_633_nm": 0.51, "colour_CIELAB": {"L*": 77, "a*": 1, "b*": 9, "C*": 9}, "sunlight_absorbed_by_an_opaque_piece_percent": 34, "daylight_through_a_10_nm_film_percent": 40, "width_of_hyperbolic_range_eV": 0.0, "absorption_of_a_small_sphere_in_water_um2_per_um3": {"400 to 700 nm": 27, "700 to 1350 nm": 4.5}, "mean_interband_ε2_from_800_to_2500_nm": 32}, "ground_state": {"method": "r²SCAN", "program": "dft", "energy_above_hull_meV_per_atom": 63, "magnetic_order": "none"}, "notes_on_the_results": {"notes": ["The free electrons' plasma energy is 5.22 eV (6.0 across c and 3.2 along c). The plasmon is given for light polarised across c, where the crystal conducts best. That polarisation's ε₁ first rises through zero at 2.92 eV, but with an ε₂ of 7.9 that is too damped to count as a plasmon. The lowest zero that is sharp, or has little loss, is the plasmon at 11.90 eV.", "Up to 8 eV, the mean ε₂ of the transitions between bands has a local peak of 5.8 at 7.5 eV. For light polarised across c, the ε₂ of the transitions between bands is already over 1 at 0.3 eV, the lowest energy that is looked at, so no onset is given. A clear window, in which it stays under 1 just above the plasmon, is looked for only where the plasmon lies under 5 eV.", "At 633 nm, depending on the polarisation, it reflects 55% across c and 58% along c, a contrast of 3 points.", "The absorption of a small sphere of it in water has no strong, clear peak between 0.5 and 5 eV, but rises to 62 μm² per μm³ by 5 eV. The sphere's plasmon needs ε₁ near −3.5 and a small ε₂.", "From 5.07 eV to 6.43 eV, ε₁ is negative for one polarisation and positive for another, and that is the widest of several such stretches. But to count as hyperbolic it has to be larger in size than ε₂ in both, and no such range is 0.05 eV wide. Within that stretch it comes nearest at 5.80 eV, where ε is −1.1 + 5.2i across c and 1.3 + 5.1i along c."]}, "run_times": {"this_property": ["r²SCAN single point with independent-particle optics (8 atoms, 400 k-points, 144 bands, k·p interpolation between the k-points): 87 s on 4 vCPUs (AMD EPYC)."]}}